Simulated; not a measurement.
{"formula": "Sr2NiTeO6", "space_group": "Fm-3m", "property": "altermagnetism and spin splitting", "method": {"name": "r²SCAN+U (U = 2.4 eV on Ni)", "program": "dft", "known_error": "Its classing of a given order agreed with a second analysis for all 137 antiferromagnets in our tests, so it is as sure as the calculated order and structure."}, "notes": ["The values leave out spin–orbit coupling.", "The remaining notes are on the crystal's structure and ground state.", "In our tests on oxides of divalent Mn or Ni, the gap in r²SCAN with a U was mostly too narrow, by up to 1.8 eV.", "r²SCAN+U can choose the wrong magnetic order, or give one to a crystal that really has none."], "values": {"is_altermagnet": false, "largest_spin_moment_within_a_sphere_μB": 1.7}, "structure": {"cell": {"a": 7.917}, "sites": [["Sr", "8c", 0.25, 0.25, 0.25], ["Ni", "4a", 0, 0, 0], ["Te", "4b", 0.5, 0.5, 0.5], ["O", "24e", 0.2583, 0, 0]], "relaxed_in": "r²SCAN+U (U = 2.4 eV on Ni)", "starting_structure": "a calculated one from the Materials Project"}, "ground_state": {"method": "r²SCAN+U", "program": "dft", "energy_above_hull_meV_per_atom": 10, "magnetic_order": "antiferromagnetic"}, "notes_on_the_results": {"notes": ["In the calculated order, spins are opposed in 2/3 of the Ni–Ni pairs at 5.60 Å and in none at 7.92 Å. The real crystal's pattern can be another.", "It isn't an altermagnet, since a translation takes one spin's atoms to the other's, which makes the two spins' bands the same at every k-point. None of the orders that were searched is one.", "The remaining notes are on the crystal's structure and ground state.", "The crystal lies 10 meV per atom above another structure of this formula, one from the Materials Project in space group C2/m."]}}